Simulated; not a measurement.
{"formula": "K3Cr2P3S12", "space_group": "P2_1/c", "property": "relaxed structure and ground state", "method": {"name": "AM05", "program": "VASP 6.6.1", "in_general": "The crystal is relaxed with density functional theory in VASP, a plane-wave PAW code, using AM05, a GGA functional, with spin. DFT starts from a learned potential's guess (PET-MAD or PET-OMat) where that lies near the starting structure, and from the starting structure too where the guess goes far. A few collinear magnetic orders are tried wherever a moment survives, and the relaxation keeps the starting symmetry unless such an order lowers it. All this is at 0 K, for perfectly ordered crystals, without zero-point energy, spin–orbit coupling, a Hubbard U or long-range dispersion forces. VASP gives the energies, forces and stresses, and our own optimiser moves the atoms and the cell, with the stress corrected for the finite cutoff."}, "caution": "Some of these results are doubtful; see the notes after them.", "structure": {"cell": {"a": 10.003, "b": 12.865, "c": 19.374, "beta": 113.33}, "sites": [["K", "4e", 0.2303, 0.105, 0.2199], ["K", "4e", 0.2654, 0.0608, 0.5402], ["K", "4e", 0.2972, 0.0862, 0.8599], ["Cr", "4e", 0.2345, 0.7445, 0.7991], ["Cr", "4e", 0.2278, 0.7295, 0.6127], ["P", "4e", 0.022, 0.1767, 0.3469], ["P", "4e", 0.2371, 0.735, 0.4569], ["P", "4e", 0.4822, 0.6527, 0.7586], ["S", "4e", 0.074, 0.6739, 0.6775], ["S", "4e", 0.0639, 0.6269, 0.0791], ["S", "4e", 0.0774, 0.6097, 0.2572], ["S", "4e", 0.1146, 0.67, 0.8705], ["S", "4e", 0.1178, 0.6407, 0.4959], ["S", "4e", 0.2382, 0.1742, 0.3866], ["S", "4e", 0.3014, 0.153, 0.7003], ["S", "4e", 0.3634, 0.6601, 0.4107], ["S", "4e", 0.3847, 0.5825, 0.6551], ["S", "4e", 0.3637, 0.6873, 0.0533], ["S", "4e", 0.3846, 0.6991, 0.2339], ["S", "4e", 0.3943, 0.5974, 0.8307]], "relaxed_in": "AM05", "starting_structure": "a measured one from the Crystallography Open Database", "before_relaxation": {"space_group": "P2_1/c", "cell": {"a": 9.733, "b": 12.061, "c": 19.311, "beta": 112.65}, "sites": [["K", "4e", 0.2, 0.1284, 0.203], ["K", "4e", 0.279, 0.0841, 0.551], ["K", "4e", 0.29, 0.1001, 0.886], ["Cr", "4e", 0.218, 0.7272, 0.781], ["Cr", "4e", 0.2227, 0.7207, 0.6046], ["P", "4e", 0.027, 0.1618, 0.354], ["P", "4e", 0.244, 0.7408, 0.462], ["P", "4e", 0.487, 0.6349, 0.746], ["S", "4e", 0.064, 0.6675, 0.665], ["S", "4e", 0.071, 0.628, 0.067], ["S", "4e", 0.091, 0.607, 0.253], ["S", "4e", 0.103, 0.668, 0.876], ["S", "4e", 0.115, 0.609, 0.474], ["S", "4e", 0.247, 0.1703, 0.387], ["S", "4e", 0.286, 0.123, 0.722], ["S", "4e", 0.358, 0.684, 0.399], ["S", "4e", 0.381, 0.56, 0.64], ["S", "4e", 0.383, 0.679, 0.062], ["S", "4e", 0.395, 0.703, 0.233], ["S", "4e", 0.411, 0.582, 0.832]]}}, "values": {"volume_Å3_per_atom": 28.62, "density_g_per_cm3": 2.03, "band_gap_eV": 1.47, "least_direct_gap_eV": 1.47, "magnetic_order": "antiferromagnetic", "net_spin_moment_μB_per_formula_unit": 0.0, "largest_atomic_spin_moment_μB": 2.57}, "measured": ["The calculation began from the structure of COD 1525826 (Coste et al., Journal of Solid State Chemistry 162, 195, 2001)."], "notes_on_the_results": {"notes": ["Relaxed K₃Cr₂P₃S₁₂: space group P2_1/c, 80 atoms in the primitive cell, 28.62 Å³ per atom, 2.03 g/cm³", "Neighbours: K1 has 7 S (5 at 3.25 to 3.36 and 2 at 3.79 to 3.87 Å) [2 more S at 4.28 to 4.31 Å]. K2 has 6 S at 3.21 to 3.42 Å. K3 has 6 S at 3.22 to 3.67 Å [1 more S at 4.28 Å]. Cr1 and Cr2 have 6 S at 2.36 to 2.45 Å [CrS₆ octahedron, angles 82 to 102°]. P1, P2 and P3 have 4 S at 1.99 to 2.12 Å. S1 has 1 P at 2.12 Å, 2 Cr at 2.44 and 2.45 Å and 2 K at 3.67 and 3.87 Å. S2, S3, S9 and S12 have 1 P at 2.04 to 2.06 Å, 1 Cr at 2.37 to 2.40 Å (P–S–Cr 89 to 90°) and 2 K at 3.28 to 3.42 Å. S4 and S5 have 1 P at 2.04 Å and 1 Cr at 2.36 to 2.38 Å (P–S–Cr 87 to 88°). S6 and S7 have 1 P at 1.99 Å and 3 K at 3.21 to 3.32 Å. S8 and S10 have 1 P at 2.05 to 2.06 Å, 1 Cr at 2.36 to 2.37 Å (P–S–Cr 87°) and 1 K at 3.31 to 3.32 Å. S11 has 1 P at 2.11 Å, 2 Cr at 2.43 Å and 1 K at 3.79 Å. The shortest Cr–Cr distance is 3.59 Å and K–P 3.86 Å.", "This relaxation began from a learned potential's guess, far from the starting structure, from which the calculation couldn't be completed.", "Elemental S couldn't be calculated in AM05, so there is no formation energy.", "Magnetism: antiferromagnetic, with no net moment. Spins are parallel out to 3.59 Å, and opposed in all of the Cr1–Cr2 pairs at 6.11 Å and in none of the Cr2–Cr2 pairs at 7.68 Å. The spins form (1 0 −1) layers 1.8 to 3.2 Å apart, two up and two down. The moments within atomic spheres, whose radii are about 0.4 of each atom's shortest bond and so grow with it, are Cr1 ±2.57, Cr2 ±2.57, S1 ±0.04, S11 ±0.04 μB. A doubled cell would be over our limit of 80 atoms, so spins that are one cell apart were parallel in every start.", "This is the lowest state found from six collinear starts. On the structure relaxed from parallel spins, rougher runs with fewer k-points give the states these energies in meV per Cr, by the share of pairs that are opposed: none of Cr1–Cr2 at 3.58 Å, all at 6.13 Å and all of Cr2–Cr2 at 7.67 Å, −8.5; this order (none of Cr1–Cr2 at 3.58 Å, all at 6.13 Å and none of Cr2–Cr2 at 7.67 Å), −8.4; parallel, 0; all of Cr1–Cr2 at 3.58 Å, all at 6.13 Å and all of Cr2–Cr2 at 7.67 Å, +1.6. With each relaxed and with the full k-points, this state lies 9.2 meV per Cr below parallel spins. The list leaves out further states, from +1.7 up.", "Band gap (AM05): 1.47 eV, direct, at the zone-boundary point k = (0, 0.5, 0). The valence bands are as high at Γ, to within 0.01 eV. Here k is in the reciprocal axes of the conventional cell."]}, "run_times": {"this_calculation": ["The learned potential PET-OMat, first guess at the structure, which DFT may not use (80 atoms): 22 s on 4 vCPUs (AMD EPYC).", "VASP, AM05 single point, 10 runs (80 atoms): from 16 min to 5.0 h (both of those: 4 k-points, spin-polarised, light settings) on 32 vCPUs, summing to 15 h.", "The learned potential PET-OMat, finite-difference Hessian to precondition DFT's relaxation, 3 runs (80 atoms): 20 to 25 s each on 4 vCPUs (Intel Xeon), summing to 66 s.", "VASP, AM05 relaxation, 2 runs (80 atoms, 4 k-points, spin-polarised): 4.3 h (4 steps) and 7.2 h (3 steps) on 32 vCPUs.", "VASP, AM05 relaxation, unfinished (80 atoms, 4 k-points, spin-polarised): 5.0 h on 32 vCPUs (AMD EPYC).", "VASP, AM05 single point with band energies (80 atoms, 12 k-points, bands at 82 k-points, spin-polarised): 9.5 h on 32 vCPUs (AMD EPYC).", "Together these used 1303 vCPU-hours."]}}